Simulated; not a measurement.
{"formula": "CaRu2AsP", "space_group": "I4mm", "property": "plasma frequency and Fermi velocity", "method": {"name": "r²SCAN", "program": "The DFT code and BoltzTraP2 26.3.1", "known_error": "In our tests on 28 metals, its plasma frequencies missed the measured ones by 13% in the median and were mostly too high, most of all in the magnets Fe and FeSn, at 1.7 and 2.6 times the measured."}, "notes": ["BoltzTraP2 interpolated the bands from 264 irreducible k-points. The sums over the Fermi surface are at 300 K, without spin–orbit coupling. The plasma frequency is Drude's, unscreened. All electrons are taken to have one mean free path λ, which isn't calculated. Correlations that make electrons heavier are left out."], "values": {"plasma_frequency_eV": 3.96, "rms_fermi_velocity_1e5_m_per_s": 6.26, "resistivity_times_mean_free_path_1e-16_ohm_m2": 19.9, "lowest_plasma_frequency_eV": 3.58, "highest_plasma_frequency_eV": 4.61, "resistivity_times_mean_free_path_along_best_axis_1e-16_ohm_m2": 15.3, "resistivity_times_mean_free_path_along_worst_axis_1e-16_ohm_m2": 23.5}, "structure": {"cell": {"a": 4.104, "c": 10.171}, "sites": [["Ca", "2a", 0, 0, 0], ["Ru", "4b", 0, 0.5, 0.243], ["As", "2a", 0, 0, 0.3704], ["P", "2a", 0, 0, 0.6396]], "relaxed_in": "r²SCAN", "starting_structure": "a calculated one from the Open Quantum Materials Database"}, "ground_state": {"method": "r²SCAN", "program": "dft", "energy_above_hull_meV_per_atom": 0, "magnetic_order": "none"}, "notes_on_the_results": {"notes": ["The plasma frequency is 3.58 eV in the ab plane and 4.61 along c, with a root mean square of 3.96. On their own k-mesh, these sums have 0.26 states per eV and atom at the Fermi level.", "The resistivity times λ is 23.5 × 10⁻¹⁶ Ω m² in the ab plane and 15.3 along c, with a harmonic mean of 19.9."]}, "run_times": {"this_property": ["r²SCAN single point with band energies, 3 runs (5 atoms, 512 k-points): from 13 s (bands at 89 k-points) to 25 s (bands at 320 k-points) on 4 vCPUs (AMD EPYC), summing to 57 s.", "BoltzTraP2, band interpolation and Boltzmann transport, 2 runs (5 atoms, 4 bands): 4 s (264 irreducible k-points) and 5 s (89 irreducible k-points) on 4 vCPUs (AMD EPYC).", "Together these used 4.4 vCPU-minutes."]}}